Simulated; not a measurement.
{"formula": "BaGdCl5", "space_group": "C2/c", "property": "refractive index and optical absorption", "method": {"name": "r²SCAN+rVV10 by independent particles, moved to HSE06's gap, without excitons, local fields, phonons or spin–orbit coupling", "program": "dft", "known_error": "We have no test on magnets, and in our tests on 54 other crystals with direct gaps over 1.2 eV, it missed the refractive index measured below the gap by 3% on average."}, "notes": ["In a magnet one shift for all transitions is crude, and those within an ion's own shell, which colour many such crystals, are missing. r²SCAN+rVV10 misplaces the f levels of Gd, so the transitions from or to them are unreliable.", "The onsets rest on HSE06's gap, which is too narrow in such halides, and leave out excitons, which lower a real edge and so take back part of that error. In our tests on five, that gap lay from 1.5 eV under the measured edge of absorption to 0.3 above it.", "The remaining notes are on the crystal's structure and ground state.", "The gap of a halide in r²SCAN+rVV10 is typically 25 to 35% too narrow, by our tests.", "r²SCAN+rVV10 can choose the wrong magnetic order, or give one to a crystal that really has none."], "caution": "The crystal's structure or ground state is in some doubt; see the notes after the results.", "values": {"refractive_index_at_long_wavelengths": 1.83, "electronic_permittivity": 3.33, "refractive_index_at_589_nm": 1.85, "refractive_index_at_589_nm_by_polarisation": {"at 43° from c": 1.83, "at 46° from a": 1.86, "along b": 1.86}, "birefringence_at_long_wavelengths": 0.033, "birefringence_at_589_nm": 0.035, "abbe_number": 48, "onset_of_direct_absorption_at_1_per_μm_eV": 5.4, "onset_above_band_gap_eV": 0.17, "onset_of_direct_absorption_at_10_per_μm_eV": 7.19, "direct_absorption_at_589_nm_per_μm": 0, "efficiency_of_an_ideal_solar_cell_0.5_μm_thick_by_direct_absorption_percent": 0.0}, "structure": {"cell": {"a": 5.503, "b": 19.169, "c": 6.802, "beta": 92.89}, "sites": [["Ba", "4e", 0, 0.1721, 0.25], ["Gd", "4e", 0, 0.4224, 0.25], ["Cl", "4e", 0, 0.8711, 0.25], ["Cl", "8f", 0.0074, 0.3108, 0.9959], ["Cl", "8f", 0.2453, 0.4678, 0.598]], "relaxed_in": "r²SCAN+rVV10", "starting_structure": "a calculated one from the Materials Project"}, "ground_state": {"method": "r²SCAN+rVV10", "program": "dft", "energy_above_hull_meV_per_atom": 0, "magnetic_order": "ferromagnetic", "kind_of_order_is_decided_in_this_method": false}, "notes_on_the_results": {"notes": ["Every transition is moved up by 1.77 eV, which makes the least direct gap 5.23 eV, as in HSE06. That is also its band gap.", "The transition across r²SCAN+rVV10's least direct gap, at Γ, is weak: its Kane energy 2|p|²/m is 0.13 eV, as a mean over polarisations. That is summed over the 10 transitions within about 0.03 eV of the lowest. The first transition at that point whose mean Kane energy is 1 eV or more lies 2.53 eV higher.", "The polarisations' onsets lie close together: their spread, from where one reaches 1 per μm to where all do, is 0.04 eV.", "Up to 12 eV, the mean ε₂, smoothed, has peaks of 0.51 at 6.0 eV and 6.2 at 9.6 eV.", "The remaining notes are on the crystal's structure and ground state.", "The magnetic order is undecided, since the lowest states are too close to rank with confidence."]}, "run_times": {"this_property": ["HSE06 single point with band energies (14 atoms, 15 k-points, bands at 6 k-points, spin-polarised): 30 s on 16 vCPUs (AMD EPYC).", "r²SCAN+rVV10 single point with independent-particle optics, 2 runs (14 atoms, 144 k-points, spin-polarised): 52 s (1 k-point for the optics, 63 empty bands) and 6.2 min (100 empty bands) on 16 vCPUs (AMD EPYC).", "Together these used 2.0 vCPU-hours."]}}